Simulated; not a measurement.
{"formula": "Ba5(PO4)3Cl", "space_group": "P6_3/m", "property": "spin–orbit splittings at the band edges", "method": {"name": "r²SCAN with spin–orbit coupling", "program": "dft", "known_error": "In our tests on 11 semiconductors with no atom heavier than tellurium, r²SCAN's split-off energies were typically 5% under the measured ones (in Carrier and Wei, arXiv:cond-mat/0403409), while its gaps are usually too narrow, and its spin splittings have had only one test against measurement (Sakano et al., arXiv:1205.3005)."}, "notes": ["The bands, and so the gap, were made self-consistent with spin–orbit coupling, with no atom moved.", "The crystal has an inversion, which with time reversal keeps every level twofold, so no band's spins are split.", "The remaining notes are on the crystal's structure and ground state.", "The gap in r²SCAN is typically 20 to 30% too narrow, by our tests."], "values": {"r²SCAN_gap_without_the_coupling_eV": 5.86, "r²SCAN_gap_with_the_coupling_eV": 5.86, "valence_top_at": "M", "conduction_bottom_at": "Γ", "valence_spin_splitting_meV": 0, "valence_spin_splitting_coefficient_α_eV_Å": 0, "conduction_spin_splitting_meV": 0, "conduction_spin_splitting_coefficient_α_eV_Å": 0}, "structure": {"cell": {"a": 10.303, "c": 7.664}, "sites": [["Ba", "4f", "1/3", "2/3", 0.0009], ["Ba", "6h", 0.0148, 0.2607, 0.25], ["P", "6h", 0.4073, 0.3709, 0.25], ["O", "6h", 0.1353, 0.6579, 0.25], ["O", "6h", 0.537, 0.1181, 0.25], ["O", "12i", 0.0868, 0.3567, 0.5863], ["Cl", "2b", 0, 0, 0]], "relaxed_in": "r²SCAN", "starting_structure": "a measured one from the Crystallography Open Database"}, "ground_state": {"method": "r²SCAN", "program": "dft", "energy_above_hull_meV_per_atom": 0, "magnetic_order": "none"}, "notes_on_the_results": {"notes": ["Without the coupling, neither edge is a threefold level that lies clear of the other bands, so no split-off energy is given."]}, "run_times": {"this_property": ["r²SCAN+SOC single point with band energies (42 atoms, 3×3×3 k-mesh, with a search for the band edges over many further k-points): 41 s on 16 vCPUs (AMD EPYC)."]}}